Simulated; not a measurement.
{"subject": "A step of wet etching: the Si–N bond of Si(NH₂)₂(OH)–N(SiH₃)₂, attacked in water by H₃PO₄, with 3 further water molecules", "context": "The cluster is a free molecule that stands for one site of silicon nitride, with no lattice to hold it. The etchant is met in hot phosphoric acid. Clusters and etchants are crossed systematically, so this needn't be a workable etch, and one step's rate isn't a film's etch rate.", "cluster_smiles": "N[Si:1](N)(O)[N:2]([SiH3])[SiH3]", "etchant_smiles": "[OH:3]P(O)(O)=O", "numbered_atoms": "1 is the centre, 2 leaves it, and 3 or an atom like it attacks. Protons on N, O, S and halogens are free to move, so the names are of the starting forms.", "total_charge": 0, "method": {"search": "A learned potential (OrbMol-v2), with a correction for the solvent that we fitted to DFT, searched at random for the complexes, intermediates and saddles, with protons passing directly or by way of the other molecules. It kept only paths on which the named etchant breaks the named bond, though a water may bind the centre too, and which leave the cluster's other bonds whole. So an attack by another of the molecules, on another bond or on a capping group may be faster. Most of that search ran on a quicker network that we taught to copy the potential, which then refined the lowest. All structures are closed shells, so no path by way of radicals, or of the solid's own electrons and holes, was searched.", "structures_and_vibrations": "B3LYP-D4 in PySCF, in a C-PCM continuum of water with SMD's radii (but at least 2 Å for metals), then converged the lowest candidates, followed each saddle downhill to both its ends by relaxations in short steps, and gave the vibrations, by differences of its forces. Its basis is def2-SVP on H to F, and def2-TZVP on heavier atoms without the main groups' f functions, with diffuse functions on N, chalcogens and halogens. Every structure, vibration and energy here is from DFT or beyond. ", "energies": "Final energies are single points by PySCF, in the def2-TZVPD basis with density fitting, in SMD's continuum of water at 25 °C, with SMD18's radii for Br and I and at least 2 Å for each metal. Elements past Kr have def2's scalar-relativistic core potentials, and there is no other relativity, no spin–orbit coupling and no counterpoise correction. The second continuum is C-PCM, with 1.2 times the van der Waals radii (1.32 Å for H, and at least 2.4 Å for metals) and no surface tensions. The values in a vacuum are on the same structures. There most ions with two or more negative charges don't bind their last electrons, which only the basis holds in. CCSD(T) is a composite estimate of its basis limit in a vacuum, with ωB97M-V's solvation energy added: Hartree–Fock in quadruple zeta, MP2's correlation extrapolated from triple and quadruple zeta (both by PySCF), and Psi4's DLPNO-CCSD(T) less its local MP2 in triple zeta, with its normal cut-offs, but for a tight one on pairs and looser ones on triples. The bases are jun-cc-pV(n+d)Z for H, B to F and Al to Cl, cc-pwCVnZ for the d block, and aug-cc-pwCVnZ less its highest diffuse shell for the heavier p block, with core potentials from Cu on. The d block's outer cores and the heavier p block's d shells are correlated, and other cores are frozen. On 14 small reactions of ours, the local approximation was 0.014 eV (0.6% of their mean size) from canonical CCSD(T) on average, and at most 0.04 eV (3%), and bound every complex a little too weakly.", "charges_and_bond_orders": "Charges, Wiberg's bond orders (both in intrinsic atomic orbitals) and frontier levels are ωB97M-V's in SMD. Atoms are numbered by their lines in that point's own structure, and angles are in degrees.", "free_energies": "A free energy adds to each method's energy the zero-point and thermal terms of a rigid rotor and harmonic oscillator, with Grimme's free-rotor entropy for soft modes, at 1 mol/L. Each state is the lowest arrangement that was found for it, with no symmetry number or entropy of conformers, so values are for one bond. Changes of conformer and of hydrogen bonds, the moves of protons away from an intermediate's centre or within the reactants' and products' complexes, and a metal's uptake of water are all taken to be fast.", "barriers_and_rates": "The barrier is the largest rise in free energy along the path, from the separate reactants, their complex, or any intermediate that is reached before that rise's top. B3LYP-D4, with estimated thermal terms, judges which minima off the path are so reached. But where such a minimum seemed deep enough to raise the barrier, and its way in lay within about 30 kJ/mol of that top, ωB97M-V at 25 °C settles it for all methods. Every method's barrier is along the path that is lowest by ωB97M-V, which needn't be its own lowest. Rates are Eyring's, with no tunnelling or recrossing. The continuum is that of pure water at 25 °C at every temperature, which is a rough stand-in for a hot or concentrated bath, and its own entropy is counted in the energy. Bringing molecules together costs a gas's entropy here, so a barrier from the separate reactants probably grows too fast with temperature, by roughly 15 kJ/mol in 100 K, and these rates give no reliable activation energy."}, "known_errors": "These calculations missed their check against measurements, in every method. On 31 measured rates of molecules in water, ωB97M-V's barriers are 13 kJ/mol (17%) off on average, which is over a hundredfold in rate. It orders 49 of 53 clearly different pairs of molecules' rates rightly, but its differences are about as far off as the measured ones are large. Against 19 etch rates of Si, Ge and their compounds, each taken as one site's barrier, it's 27 kJ/mol (30%) off, and orders only 16 of 21 clear pairs rightly, so it doesn't predict selectivities. Its 22 activation energies are 30 kJ/mol (51%) too low on average. No molecule tested an oxidation, fluoride's attack on Si, or any bond of Si or Ge but Si–O, and nothing tested HfO₂, ZrO₂, a low-k film or any III–V compound but AlN. For Si–N bonds, ωB97M-V's barriers are 38 kJ/mol (40%) too low on average against six etch rates of silicon nitride, and they wrongly make it faster than silica in dilute HF. In our own tests, three new searches in place of the one, with an earlier and less thorough way of following them up, moved 102 barriers by 4 kJ/mol (6%) on average, 13 of them by over 10, and by at most 26. Converging and vibrating the structures again in a triple-zeta basis on every atom moved 21 smaller cases' barriers by 1.2 kJ/mol (1.4%) on average, and by at most 4. The forces leave out the grid's response. Adding it, on a finer grid, moved 34 structures' free energies by 0.3 kJ/mol on average (0.4% of a typical barrier), and by at most 3.", "separate_reactants": {"about": "The zero of every level is the cluster alone at 1 mol/L, and the etchant together with its waters at 1 mol/L, each in the continuum.", "cluster": {"centre": "Si2", "centre's_charge": 1.79, "centre's_neighbours": [{"atoms": "Si2–N5", "group": "N(Si)(Si), which leaves", "length_ang": 1.739, "bond_order": 0.7, "charge": -1.34, "hydrogen_bonds_accepted": 0}, {"atoms": "Si2–N1", "group": "NH₂", "length_ang": 1.707, "bond_order": 0.82, "charge": -1.05, "hydrogen_bonds_accepted": 0, "angle_from_the_leaving_atom": 119}, {"atoms": "Si2–N3", "group": "NH₂", "length_ang": 1.704, "bond_order": 0.83, "charge": -1.05, "hydrogen_bonds_accepted": 0, "angle_from_the_leaving_atom": 107}, {"atoms": "Si2–O4", "group": "OH", "length_ang": 1.661, "bond_order": 0.71, "charge": -0.91, "hydrogen_bonds_accepted": 0, "angle_from_the_leaving_atom": 101}], "highest_filled_eV": -9.498, "lowest_empty_eV": 0.801}, "etchant_with_its_waters": {"molecules": "H₃PO₄ + 3 H₂O", "highest_filled_eV": -11.023, "imaginary_modes_counted_as_real_per_cm": ["14i"]}}, "mechanism": "associative: the centre takes a new group, and the bond breaks afterwards", "lowest_path_found": [{"point": "the reactants' complex", "molecules": "Si₃H₁₂N₃O⁺ + H₂PO₄⁻ + 3 H₂O", "free_energy_at_25_C_kJ_per_mol": {"ωB97M-V": -0.6, "PBE0-D3(BJ)": -13.7, "r²SCAN-D4": -10.9, "LC-ωPBE-D3(BJ)": -6.1, "ωB97M-V in C-PCM": 4.3}, "energy_without_thermal_terms_by_ωB97M-V_kJ_per_mol": -74.8, "centre": "Si2", "centre's_charge": 1.82, "centre's_neighbours": [{"atoms": "Si2–N5", "group": "N(Si)(Si), which leaves", "length_ang": 1.704, "bond_order": 0.81, "charge": -1.33, "hydrogen_bonds_accepted": 0}, {"atoms": "Si2–N1", "group": "NH₂", "length_ang": 1.705, "bond_order": 0.83, "charge": -1.02, "hydrogen_bonds_accepted": 1, "angle_from_the_leaving_atom": 113}, {"atoms": "Si2–N3", "group": "NH₃", "length_ang": 1.825, "bond_order": 0.56, "charge": -0.81, "hydrogen_bonds_accepted": 0, "angle_from_the_leaving_atom": 109}, {"atoms": "Si2–O4", "group": "OH", "length_ang": 1.621, "bond_order": 0.81, "charge": -0.92, "hydrogen_bonds_accepted": 0, "angle_from_the_leaving_atom": 108}]}, {"point": "saddle 1", "what": "Between the two ends of its descents, Si2–O8 forms.", "unstable_mode_per_cm": "57i", "that_mode_mostly_changes": ["Si2–O8"], "free_energy_at_25_C_kJ_per_mol": {"ωB97M-V": 2.2, "PBE0-D3(BJ)": -1.4, "r²SCAN-D4": -3.3, "LC-ωPBE-D3(BJ)": -1.2, "ωB97M-V in C-PCM": 7.6}, "energy_without_thermal_terms_by_ωB97M-V_kJ_per_mol": -75.6, "centre": "Si2", "centre's_charge": 1.79, "centre's_neighbours": [{"atoms": "Si2–N5", "group": "N(Si)(Si), which leaves", "length_ang": 1.717, "bond_order": 0.75, "charge": -1.34, "hydrogen_bonds_accepted": 0}, {"atoms": "Si2–N1", "group": "NH₃", "length_ang": 1.882, "bond_order": 0.51, "charge": -0.77, "hydrogen_bonds_accepted": 0, "angle_from_the_leaving_atom": 102}, {"atoms": "Si2–N3", "group": "NH₂", "length_ang": 1.693, "bond_order": 0.85, "charge": -1.04, "hydrogen_bonds_accepted": 0, "angle_from_the_leaving_atom": 114}, {"atoms": "Si2–O4", "group": "OH", "length_ang": 1.623, "bond_order": 0.82, "charge": -0.92, "hydrogen_bonds_accepted": 0, "angle_from_the_leaving_atom": 116}, {"atoms": "Si2–O8", "group": "O(P)", "length_ang": 2.569, "bond_order": 0.12, "charge": -1.02, "hydrogen_bonds_accepted": 1, "angle_from_the_leaving_atom": 83}]}, {"point": "intermediate 1", "what": "an adduct", "molecules": "Si₃H₁₄PN₃O₅ + 3 H₂O", "free_energy_at_25_C_kJ_per_mol": {"ωB97M-V": -22.1, "PBE0-D3(BJ)": -27.5, "r²SCAN-D4": -30.4, "LC-ωPBE-D3(BJ)": -29.7, "ωB97M-V in C-PCM": -16.9}, "energy_without_thermal_terms_by_ωB97M-V_kJ_per_mol": -107.9, "centre": "Si2", "centre's_charge": 1.75, "centre's_neighbours": [{"atoms": "Si2–N5", "group": "N(Si)(Si), which leaves", "length_ang": 1.75, "bond_order": 0.7, "charge": -1.34, "hydrogen_bonds_accepted": 0}, {"atoms": "Si2–N1", "group": "NH₃", "length_ang": 2.004, "bond_order": 0.41, "charge": -0.76, "hydrogen_bonds_accepted": 0, "angle_from_the_leaving_atom": 93}, {"atoms": "Si2–N3", "group": "NH₂", "length_ang": 1.739, "bond_order": 0.77, "charge": -1.0, "hydrogen_bonds_accepted": 1, "angle_from_the_leaving_atom": 121}, {"atoms": "Si2–O4", "group": "OH", "length_ang": 1.661, "bond_order": 0.75, "charge": -0.92, "hydrogen_bonds_accepted": 0, "angle_from_the_leaving_atom": 117}, {"atoms": "Si2–O8", "group": "O(P)", "length_ang": 1.846, "bond_order": 0.45, "charge": -0.96, "hydrogen_bonds_accepted": 1, "angle_from_the_leaving_atom": 91}]}, {"point": "saddle 2", "what": "Between the two ends of its descents, H27 moves from O10 to N5.", "unstable_mode_per_cm": "994i", "that_mode_mostly_changes": ["N5–H27", "O10–H27"], "free_energy_at_25_C_kJ_per_mol": {"ωB97M-V": 9.9, "PBE0-D3(BJ)": -2.5, "r²SCAN-D4": -3.8, "LC-ωPBE-D3(BJ)": -3.1, "ωB97M-V in C-PCM": 15.2}, "energy_without_thermal_terms_by_ωB97M-V_kJ_per_mol": -68.1, "centre": "Si2", "centre's_charge": 1.75, "centre's_neighbours": [{"atoms": "Si2–N5", "group": "NH(Si)(Si), which leaves", "length_ang": 1.847, "bond_order": 0.56, "charge": -1.22, "hydrogen_bonds_accepted": 0}, {"atoms": "Si2–N1", "group": "NH₃", "length_ang": 2.02, "bond_order": 0.41, "charge": -0.76, "hydrogen_bonds_accepted": 0, "angle_from_the_leaving_atom": 91}, {"atoms": "Si2–N3", "group": "NH₂", "length_ang": 1.703, "bond_order": 0.85, "charge": -1.02, "hydrogen_bonds_accepted": 0, "angle_from_the_leaving_atom": 116}, {"atoms": "Si2–O4", "group": "OH", "length_ang": 1.654, "bond_order": 0.75, "charge": -0.92, "hydrogen_bonds_accepted": 0, "angle_from_the_leaving_atom": 111}, {"atoms": "Si2–O11", "group": "O(P)", "length_ang": 1.771, "bond_order": 0.53, "charge": -0.99, "hydrogen_bonds_accepted": 0, "angle_from_the_leaving_atom": 94}], "other_changing_bonds": [{"atoms": "N5–H27", "length_ang": 1.276, "bond_order": 0.43}, {"atoms": "O10–H27", "length_ang": 1.238, "bond_order": 0.39}]}, {"point": "intermediate 2", "what": "an adduct", "molecules": "Si₃H₁₄PN₃O₅ + 3 H₂O", "free_energy_at_25_C_kJ_per_mol": {"ωB97M-V": -12.6, "PBE0-D3(BJ)": -17.6, "r²SCAN-D4": -19.2, "LC-ωPBE-D3(BJ)": -21.1, "ωB97M-V in C-PCM": -5.6}, "energy_without_thermal_terms_by_ωB97M-V_kJ_per_mol": -99.4, "centre": "Si2", "centre's_charge": 1.78, "centre's_neighbours": [{"atoms": "Si2–N5", "group": "NH(Si)(Si), which leaves", "length_ang": 2.035, "bond_order": 0.4, "charge": -1.1, "hydrogen_bonds_accepted": 0}, {"atoms": "Si2–N1", "group": "NH₃", "length_ang": 1.96, "bond_order": 0.45, "charge": -0.76, "hydrogen_bonds_accepted": 0, "angle_from_the_leaving_atom": 177}, {"atoms": "Si2–N3", "group": "NH₂", "length_ang": 1.698, "bond_order": 0.87, "charge": -1.02, "hydrogen_bonds_accepted": 0, "angle_from_the_leaving_atom": 91}, {"atoms": "Si2–O4", "group": "OH", "length_ang": 1.648, "bond_order": 0.73, "charge": -0.92, "hydrogen_bonds_accepted": 0, "angle_from_the_leaving_atom": 88}, {"atoms": "Si2–O11", "group": "O(P)", "length_ang": 1.678, "bond_order": 0.64, "charge": -0.99, "hydrogen_bonds_accepted": 0, "angle_from_the_leaving_atom": 89}]}, {"point": "saddle 3", "what": "Between the two ends of its descents, Si2–N5 breaks.", "unstable_mode_per_cm": "131i", "that_mode_mostly_changes": ["Si2–N5"], "free_energy_at_25_C_kJ_per_mol": {"ωB97M-V": -7.1, "PBE0-D3(BJ)": -11.2, "r²SCAN-D4": -14.8, "LC-ωPBE-D3(BJ)": -11.9, "ωB97M-V in C-PCM": -0.7}, "energy_without_thermal_terms_by_ωB97M-V_kJ_per_mol": -88.9, "centre": "Si2", "centre's_charge": 1.83, "centre's_neighbours": [{"atoms": "Si2–N5", "group": "NH(Si)(Si), which leaves", "length_ang": 2.485, "bond_order": 0.18, "charge": -1.15, "hydrogen_bonds_accepted": 0}, {"atoms": "Si2–N1", "group": "NH₃", "length_ang": 1.892, "bond_order": 0.5, "charge": -0.77, "hydrogen_bonds_accepted": 0, "angle_from_the_leaving_atom": 176}, {"atoms": "Si2–N3", "group": "NH₂", "length_ang": 1.682, "bond_order": 0.9, "charge": -1.02, "hydrogen_bonds_accepted": 0, "angle_from_the_leaving_atom": 85}, {"atoms": "Si2–O4", "group": "OH", "length_ang": 1.621, "bond_order": 0.79, "charge": -0.92, "hydrogen_bonds_accepted": 0, "angle_from_the_leaving_atom": 84}, {"atoms": "Si2–O11", "group": "O(P)", "length_ang": 1.647, "bond_order": 0.69, "charge": -0.98, "hydrogen_bonds_accepted": 0, "angle_from_the_leaving_atom": 82}]}, {"point": "the products' complex", "molecules": "SiH₇PN₂O₅ + Si₂H₇N + 3 H₂O", "free_energy_at_25_C_kJ_per_mol": {"ωB97M-V": -24.5, "PBE0-D3(BJ)": -34.0, "r²SCAN-D4": -37.3, "LC-ωPBE-D3(BJ)": -28.1, "ωB97M-V in C-PCM": -20.1}, "energy_without_thermal_terms_by_ωB97M-V_kJ_per_mol": -94.9, "centre": "Si2", "centre's_charge": 1.89, "centre's_neighbours": [{"atoms": "Si2–N5", "group": "NH(Si)(Si), which leaves", "length_ang": 4.364, "bond_order": 0, "charge": -1.18, "hydrogen_bonds_accepted": 1}, {"atoms": "Si2–N1", "group": "NH₂", "length_ang": 1.672, "bond_order": 0.88, "charge": -1.06, "hydrogen_bonds_accepted": 0}, {"atoms": "Si2–N3", "group": "NH₃", "length_ang": 1.836, "bond_order": 0.54, "charge": -0.81, "hydrogen_bonds_accepted": 0}, {"atoms": "Si2–O4", "group": "OH", "length_ang": 1.608, "bond_order": 0.84, "charge": -0.92, "hydrogen_bonds_accepted": 0}, {"atoms": "Si2–O8", "group": "O(P)", "length_ang": 1.628, "bond_order": 0.73, "charge": -0.98, "hydrogen_bonds_accepted": 0}]}], "other_minima": [{"point": "intermediate 3", "what": "an adduct", "molecules": "Si₃H₁₄PN₃O₅ + 3 H₂O", "free_energy_at_25_C_kJ_per_mol": {"ωB97M-V": -45.2, "PBE0-D3(BJ)": -50.9, "r²SCAN-D4": -53.1, "LC-ωPBE-D3(BJ)": -52.7, "ωB97M-V in C-PCM": -34.8}, "energy_without_thermal_terms_by_ωB97M-V_kJ_per_mol": -135.2, "centre": "Si2", "centre's_charge": 1.79, "centre's_neighbours": [{"atoms": "Si2–N5", "group": "N(Si)(Si), which leaves", "length_ang": 1.744, "bond_order": 0.69, "charge": -1.34, "hydrogen_bonds_accepted": 0}, {"atoms": "Si2–N1", "group": "NH₃", "length_ang": 1.985, "bond_order": 0.44, "charge": -0.75, "hydrogen_bonds_accepted": 0, "angle_from_the_leaving_atom": 93}, {"atoms": "Si2–N3", "group": "NH₃", "length_ang": 1.951, "bond_order": 0.45, "charge": -0.76, "hydrogen_bonds_accepted": 0, "angle_from_the_leaving_atom": 94}, {"atoms": "Si2–O4", "group": "OH", "length_ang": 1.641, "bond_order": 0.79, "charge": -0.91, "hydrogen_bonds_accepted": 0, "angle_from_the_leaving_atom": 118}, {"atoms": "Si2–O8", "group": "O(P)", "length_ang": 1.658, "bond_order": 0.68, "charge": -0.98, "hydrogen_bonds_accepted": 0, "angle_from_the_leaving_atom": 112}]}], "ways_into_side_wells": [{"from": "the reactants' complex", "to": "intermediate 3", "point": "saddle 4", "what": "Between the two ends of its descents, Si2–O8 forms, H31 moves from O13 to N3, H33 moves from O15 to O13 and H34 moves from O8 to O15.", "unstable_mode_per_cm": "644i", "that_mode_mostly_changes": ["O15–H34", "O8–H34"], "free_energy_at_25_C_kJ_per_mol": {"ωB97M-V": 25.0, "PBE0-D3(BJ)": 15.8, "r²SCAN-D4": 11.6, "LC-ωPBE-D3(BJ)": 15.0, "ωB97M-V in C-PCM": 39.2}, "energy_without_thermal_terms_by_ωB97M-V_kJ_per_mol": -48.1, "centre": "Si2", "centre's_charge": 1.75, "centre's_neighbours": [{"atoms": "Si2–N5", "group": "N(Si)(Si), which leaves", "length_ang": 1.743, "bond_order": 0.71, "charge": -1.34, "hydrogen_bonds_accepted": 0}, {"atoms": "Si2–N1", "group": "NH₃", "length_ang": 1.957, "bond_order": 0.45, "charge": -0.76, "hydrogen_bonds_accepted": 0, "angle_from_the_leaving_atom": 94}, {"atoms": "Si2–N3", "group": "NH₂", "length_ang": 1.727, "bond_order": 0.8, "charge": -1.01, "hydrogen_bonds_accepted": 1, "angle_from_the_leaving_atom": 119}, {"atoms": "Si2–O4", "group": "OH", "length_ang": 1.643, "bond_order": 0.78, "charge": -0.93, "hydrogen_bonds_accepted": 0, "angle_from_the_leaving_atom": 116}, {"atoms": "Si2–O8", "group": "OH(P)", "length_ang": 2.014, "bond_order": 0.34, "charge": -0.88, "hydrogen_bonds_accepted": 0, "angle_from_the_leaving_atom": 88}], "other_changing_bonds": [{"atoms": "O8–H34", "length_ang": 1.204, "bond_order": 0.42}, {"atoms": "O13–H33", "length_ang": 1.593, "bond_order": 0.16}, {"atoms": "O15–H34", "length_ang": 1.217, "bond_order": 0.41}], "other_imaginary_modes_counted_as_real_per_cm": ["4i"]}, {"from": "intermediate 1", "to": "intermediate 3", "point": "saddle 5", "what": "Between the two ends of its descents, H29 moves from O10 to O15 and H35 moves from O15 to N1.", "unstable_mode_per_cm": "406i", "that_mode_mostly_changes": ["O10–H29", "N1–H35", "O15–H29", "O15–H35"], "free_energy_at_25_C_kJ_per_mol": {"ωB97M-V": -2.8, "PBE0-D3(BJ)": -16.7, "r²SCAN-D4": -22.2, "LC-ωPBE-D3(BJ)": -15.7, "ωB97M-V in C-PCM": 8.0}, "energy_without_thermal_terms_by_ωB97M-V_kJ_per_mol": -83.0, "centre": "Si2", "centre's_charge": 1.76, "centre's_neighbours": [{"atoms": "Si2–N5", "group": "N(Si)(Si), which leaves", "length_ang": 1.745, "bond_order": 0.72, "charge": -1.33, "hydrogen_bonds_accepted": 0}, {"atoms": "Si2–N1", "group": "NH₂", "length_ang": 1.776, "bond_order": 0.69, "charge": -0.94, "hydrogen_bonds_accepted": 1, "angle_from_the_leaving_atom": 119}, {"atoms": "Si2–N3", "group": "NH₃", "length_ang": 2.017, "bond_order": 0.41, "charge": -0.76, "hydrogen_bonds_accepted": 0, "angle_from_the_leaving_atom": 92}, {"atoms": "Si2–O4", "group": "OH", "length_ang": 1.657, "bond_order": 0.77, "charge": -0.92, "hydrogen_bonds_accepted": 0, "angle_from_the_leaving_atom": 120}, {"atoms": "Si2–O8", "group": "O(P)", "length_ang": 1.811, "bond_order": 0.49, "charge": -0.97, "hydrogen_bonds_accepted": 1, "angle_from_the_leaving_atom": 91}], "other_changing_bonds": [{"atoms": "N1–H35", "length_ang": 1.49, "bond_order": 0.27}, {"atoms": "O10–H29", "length_ang": 1.336, "bond_order": 0.31}, {"atoms": "O15–H29", "length_ang": 1.111, "bond_order": 0.52}, {"atoms": "O15–H35", "length_ang": 1.091, "bond_order": 0.56}]}], "net_reaction": {"about": "That bond's reaction with the neutral reagent, between separate molecules in the continuum with no explicit water, each at 1 mol/L but for water, which is pure. The form of N[Si](N)(O)OP(=O)(O)O that is used has NH₃(Si) and O(P) in place of the named form's NH₂(Si) and OH(P), since none was found that is clearly lower by ωB97M-V. Against eight measured equilibria, ωB97M-V's net reactions are 28 kJ/mol (109%) too favourable for the four in which HF replaces a borate's OH, and 6 (47%) off on average for the rest.", "smiles": "N[Si](N)(O)N([SiH3])[SiH3] + O=P(O)(O)O >> N[Si](N)(O)OP(=O)(O)O + [SiH3]N[SiH3]", "free_energy_at_25_C_kJ_per_mol": {"ωB97M-V": -62.6, "PBE0-D3(BJ)": -64.5, "r²SCAN-D4": -69.5, "LC-ωPBE-D3(BJ)": -63.4, "CCSD(T)": -63.5, "ωB97M-V in C-PCM": -54.7}, "energy_without_thermal_terms_by_ωB97M-V_kJ_per_mol": -65.4}, "other_saddles_or_held_points": {"about": "These are the structures' own B3LYP-D4 energies, with no thermal terms, above the reactants' complex. None is on the paths above.", "list": [{"between": ["intermediate 2", "an adduct"], "is_a_saddle": true, "energy_kJ_per_mol": 24.9, "changing_bonds_ang": ["N–H 1.33", "O–H 1.54", "O–H 1.20", "O–H 1.03"]}, {"between": ["intermediate 3", "an adduct"], "is_a_saddle": true, "energy_kJ_per_mol": 30.1, "changing_bonds_ang": ["N–H 1.29", "O–H 1.22"]}]}, "starts_in_the_search": 11227, "series": ["Si–N(SiH₃)₂, with NH₂ or OH on the centre, in which what changes is the number of OH groups on the centre", "Si(NH₂)₂(OH)–N(SiH₃)₂ with each etchant"], "structures_ang": {"the separate cluster": ["N 1.987 1.061 -0.650", "Si 0.442 0.920 0.064", "N -0.591 1.899 -0.873", "O 0.625 1.279 1.675", "N -0.298 -0.651 0.162", "Si -0.706 -1.479 -1.315", "Si -0.677 -1.384 1.695", "H 2.804 0.683 -0.176", "H 2.095 1.005 -1.660", "H -1.601 1.843 -0.770", "H -0.300 2.818 -1.198", "H 1.101 2.090 1.905", "H -0.417 -2.929 -1.187", "H 0.102 -0.922 -2.426", "H -2.144 -1.333 -1.663", "H 0.535 -1.674 2.501", "H -1.361 -2.672 1.405", "H -1.596 -0.552 2.509"], "the reactants' complex": ["N 1.106 0.889 0.341", "Si 0.786 -0.786 0.330", "N -0.928 -0.897 -0.290", "O 0.744 -1.552 1.759", "N 1.812 -1.663 -0.710", "Si 2.200 -1.134 -2.337", "Si 2.564 -3.146 -0.140", "O -2.117 3.099 0.374", "P -2.149 2.072 1.593", "O -2.621 0.720 1.127", "O -3.243 2.750 2.558", "O -0.847 2.100 2.350", "O -0.481 2.354 -1.540", "O -1.497 0.146 -2.928", "O -0.148 -0.080 3.753", "H 2.088 1.167 0.306", "H 0.620 1.434 1.065", "H -1.052 -0.594 -1.277", "H -1.283 -1.859 -0.230", "H 0.431 -1.038 2.566", "H 1.408 0.079 -2.632", "H 1.865 -2.197 -3.315", "H 3.646 -0.826 -2.454", "H 1.549 -4.156 0.241", "H 3.363 -3.660 -1.280", "H 3.465 -2.897 1.008", "H -1.521 2.811 -0.392", "H -1.591 -0.292 0.276", "H -4.150 2.719 2.209", "H 0.176 1.859 -0.992", "H -0.885 1.659 -2.105", "H -2.433 0.105 -3.179", "H -1.007 -0.130 -3.719", "H 0.547 0.183 4.375", "H -0.419 0.759 3.287"], "saddle 1": ["N 1.499 -3.735 -0.091", "Si 0.712 -2.037 -0.279", "N 1.969 -1.302 -1.142", "O -0.659 -2.609 -0.932", "N 0.599 -1.514 1.353", "Si -0.919 -1.097 2.112", "Si 2.067 -1.084 2.199", "O -0.349 0.255 -0.749", "P -1.682 0.452 -1.437", "O -2.384 -0.825 -1.806", "O -1.507 1.311 -2.768", "O -2.659 1.304 -0.505", "O -1.410 3.511 0.345", "O -1.002 3.876 -2.350", "O 0.963 2.289 0.377", "H 0.906 -4.355 0.474", "H 1.628 -4.208 -0.995", "H 2.578 -1.844 -1.752", "H 1.857 -0.347 -1.470", "H -1.359 -1.982 -1.281", "H -1.044 -1.830 3.398", "H -0.972 0.354 2.423", "H -2.052 -1.464 1.241", "H 1.755 -1.068 3.650", "H 2.573 0.259 1.822", "H 3.128 -2.083 1.926", "H -1.295 2.286 -2.632", "H -1.200 3.946 -1.387", "H 2.421 -3.718 0.362", "H -1.680 4.056 1.099", "H -2.249 2.134 -0.125", "H -1.653 4.444 -2.789", "H -0.498 3.163 0.541", "H 0.531 1.483 -0.020", "H 1.389 1.981 1.190"], "intermediate 1": ["N 0.998 0.736 2.946", "Si 0.183 0.479 1.133", "N -0.306 -1.119 1.616", "O -0.719 1.816 1.532", "N 1.705 0.754 0.314", "Si 1.708 1.735 -1.128", "Si 3.188 -0.051 0.719", "O -0.671 0.243 -0.486", "P -2.053 0.650 -1.075", "O -1.913 0.756 -2.628", "O -3.034 -0.569 -0.856", "O -2.550 1.933 -0.498", "O -3.108 -1.217 1.679", "O -1.076 -1.336 -3.882", "O 0.584 -1.923 -1.827", "H 1.463 1.646 3.009", "H 1.676 0.031 3.251", "H 0.140 -1.562 2.417", "H -0.403 -1.806 0.871", "H -1.413 2.068 0.882", "H 0.702 2.816 -1.035", "H 1.477 0.963 -2.374", "H 3.058 2.351 -1.241", "H 4.097 0.801 1.531", "H 2.892 -1.275 1.503", "H 3.908 -0.426 -0.524", "H -3.138 -0.831 0.120", "H -0.566 -1.101 -4.673", "H 0.262 0.744 3.660", "H -2.125 -1.148 1.832", "H -3.504 -0.514 2.218", "H -1.592 -0.070 -3.140", "H 0.345 -2.721 -1.332", "H 0.200 -1.183 -1.310", "H -0.412 -1.671 -3.226"], "saddle 2": ["N 2.425 -1.884 -0.761", "Si 0.528 -1.359 -0.311", "N 0.810 -2.012 1.236", "O 0.179 -2.055 -1.770", "N 0.938 0.431 -0.514", "Si 1.962 1.122 0.785", "Si 1.211 0.977 -2.199", "O -2.892 0.151 1.491", "P -2.198 0.113 0.073", "O -1.340 1.397 -0.104", "O -1.169 -1.055 0.097", "O -3.262 -0.085 -0.959", "O -1.006 3.204 1.954", "O -2.385 -1.969 -2.711", "O -1.371 0.952 3.463", "H 2.725 -1.568 -1.687", "H 3.144 -1.576 -0.099", "H 0.070 -2.054 1.930", "H 1.661 -2.473 1.541", "H -0.764 -2.029 -2.072", "H 2.221 2.533 0.426", "H 3.242 0.387 0.874", "H 1.221 1.035 2.055", "H 1.495 2.427 -2.149", "H -0.023 0.714 -2.964", "H 2.361 0.260 -2.792", "H -0.182 1.000 -0.293", "H -1.158 1.829 3.054", "H 2.480 -2.907 -0.789", "H -2.386 -1.596 -3.606", "H -1.744 3.828 2.024", "H -2.778 -1.263 -2.137", "H -0.527 0.474 3.486", "H -1.203 2.655 1.160", "H -2.287 0.397 2.265"], "intermediate 2": ["N -0.238 -3.058 -0.781", "Si 0.532 -1.265 -0.598", "N 1.990 -1.930 -0.038", "O 0.228 -0.884 -2.172", "N 1.253 0.623 -0.356", "Si 2.034 0.988 1.221", "Si 2.117 1.232 -1.815", "O -2.515 0.102 1.869", "P -1.964 0.082 0.383", "O -1.433 1.437 -0.032", "O -0.705 -0.903 0.477", "O -3.024 -0.532 -0.483", "O -0.873 3.441 1.667", "O -2.303 -1.374 -2.940", "O -1.189 1.563 3.602", "H 0.264 -3.643 -1.457", "H -0.257 -3.574 0.105", "H 2.147 -2.933 0.014", "H 2.865 -1.425 0.056", "H -0.649 -1.139 -2.563", "H 2.015 2.453 1.419", "H 3.429 0.506 1.135", "H 1.293 0.303 2.296", "H 3.044 2.292 -1.343", "H 1.140 1.813 -2.752", "H 2.908 0.138 -2.408", "H 0.334 1.127 -0.333", "H -0.997 2.332 3.005", "H -1.210 -3.008 -1.103", "H -2.556 -2.304 -3.042", "H -1.608 4.072 1.662", "H -2.666 -1.095 -2.057", "H -0.322 1.191 3.828", "H -1.115 2.750 0.996", "H -1.968 0.624 2.538"], "saddle 3": ["N -0.152 -3.300 -0.688", "Si 0.469 -1.514 -0.640", "N 2.047 -1.878 -0.187", "O 0.137 -1.085 -2.167", "N 1.189 0.853 -0.412", "Si 2.059 1.175 1.080", "Si 1.813 1.412 -1.960", "O -2.407 -0.273 2.056", "P -1.984 -0.184 0.535", "O -1.628 1.224 0.130", "O -0.623 -1.046 0.501", "O -3.030 -0.889 -0.277", "O -1.126 3.206 1.879", "O -2.411 -0.938 -2.892", "O -1.055 1.226 3.729", "H 0.346 -3.879 -1.376", "H -0.073 -3.779 0.217", "H 2.356 -2.844 -0.103", "H 2.833 -1.239 -0.235", "H -0.808 -0.998 -2.488", "H 2.043 2.620 1.419", "H 3.465 0.752 0.870", "H 1.453 0.411 2.191", "H 2.621 2.646 -1.758", "H 0.686 1.725 -2.862", "H 2.707 0.389 -2.548", "H 0.201 1.152 -0.303", "H -0.964 2.030 3.154", "H -1.146 -3.337 -0.943", "H -2.770 -0.888 -1.965", "H -1.293 2.519 1.182", "H -2.642 -0.091 -3.303", "H -0.152 0.892 3.843", "H -0.304 3.648 1.617", "H -1.857 0.277 2.703"], "the products' complex": ["N 0.469 1.843 -2.612", "Si 0.949 0.648 -1.545", "N 1.942 -0.609 -2.443", "O 1.927 1.204 -0.397", "N -1.614 0.843 1.981", "Si -2.204 0.660 3.608", "Si -1.991 2.168 0.916", "O -0.321 -0.216 -1.005", "P -0.751 -1.743 -0.639", "O -1.595 -1.669 0.591", "O -1.325 -2.359 -1.879", "O 0.646 -2.452 -0.352", "O 0.076 -1.843 -4.131", "O 1.721 -1.890 1.968", "O 1.205 0.794 2.104", "H -0.179 1.681 -3.379", "H 0.945 2.739 -2.675", "H 1.363 -1.081 -3.187", "H 2.769 -0.205 -2.901", "H 1.688 1.099 0.571", "H -1.928 1.910 4.356", "H -1.491 -0.476 4.241", "H -3.666 0.391 3.680", "H -2.595 3.251 1.732", "H -0.769 2.696 0.263", "H -2.947 1.760 -0.144", "H 1.059 -2.241 0.546", "H 2.272 -1.357 -1.819", "H 0.365 -2.668 -4.548", "H -1.571 -0.067 1.478", "H -0.491 -2.120 -3.363", "H 2.681 -2.025 1.950", "H 1.597 -0.918 2.096", "H 0.213 0.877 2.140", "H 1.553 1.372 2.800"], "intermediate 3": ["N 0.383 -1.165 -1.520", "Si -0.383 -0.517 0.192", "N -1.011 0.316 1.840", "O -1.303 0.582 -0.606", "N -1.082 -2.072 0.558", "Si -0.128 -3.230 1.442", "Si -2.705 -2.393 0.019", "O 1.163 -0.370 0.775", "P 2.589 0.336 0.595", "O 2.580 0.831 -0.931", "O 2.622 1.527 1.517", "O 3.649 -0.705 0.734", "O 1.071 3.009 -1.323", "O -0.549 1.547 -2.997", "O 0.362 2.937 1.310", "H 1.004 -0.472 -1.952", "H 0.952 -2.004 -1.377", "H -2.032 0.333 1.914", "H -0.689 1.296 1.867", "H -1.116 0.826 -1.548", "H -0.929 -4.461 1.633", "H 1.115 -3.569 0.704", "H 0.267 -2.696 2.771", "H -2.809 -2.267 -1.458", "H -3.667 -1.432 0.617", "H -3.083 -3.768 0.417", "H -1.228 2.077 -3.442", "H 1.231 2.481 1.493", "H -0.329 -1.410 -2.215", "H -0.656 -0.144 2.682", "H 1.537 3.830 -1.545", "H 2.067 1.675 -1.093", "H 0.016 2.197 -2.516", "H 0.726 3.129 -0.400", "H 0.365 3.744 1.845"], "saddle 4": ["N 1.728 1.513 2.034", "Si 0.292 0.802 0.911", "N 1.096 1.315 -0.529", "O -0.760 1.730 1.766", "N 0.496 -0.841 1.456", "Si 2.007 -1.706 1.412", "Si -0.896 -1.758 1.977", "O -1.200 0.150 -0.275", "P -2.679 0.701 -0.607", "O -2.739 1.094 -2.052", "O -3.629 -0.577 -0.358", "O -3.040 1.699 0.451", "O 2.026 -0.842 -2.074", "O -0.386 1.849 -3.175", "O -0.459 -1.548 -1.833", "H 1.725 2.538 2.020", "H 2.677 1.225 1.771", "H 1.849 1.996 -0.440", "H 0.526 1.545 -1.348", "H -1.682 1.798 1.404", "H 2.438 -2.105 2.776", "H 3.051 -0.837 0.822", "H 1.879 -2.944 0.601", "H -0.432 -2.702 3.028", "H -1.937 -0.873 2.539", "H -1.484 -2.577 0.887", "H -3.599 -1.236 -1.071", "H -0.458 2.793 -3.375", "H 1.596 1.239 3.013", "H 2.239 -0.497 -2.955", "H 1.850 -0.038 -1.511", "H -1.266 1.604 -2.792", "H 0.527 -1.375 -2.007", "H -0.829 -0.705 -1.037", "H -0.527 -2.430 -1.430"], "saddle 5": ["N -0.763 -0.841 1.581", "Si -0.233 0.748 0.994", "N -0.083 1.351 2.913", "O -1.309 2.003 0.878", "N 1.465 1.024 0.696", "Si 1.920 1.709 -0.846", "Si 2.755 0.510 1.737", "O -0.487 0.195 -0.712", "P -1.643 0.383 -1.776", "O -2.635 -0.770 -1.612", "O -0.946 0.249 -3.191", "O -2.218 1.766 -1.659", "O 0.076 -2.112 -3.720", "O 1.026 -2.121 -1.169", "O -3.128 -1.361 0.707", "H -0.661 -1.032 2.578", "H -0.308 -1.611 1.084", "H -1.015 1.389 3.339", "H 0.286 2.306 2.961", "H -1.718 2.115 -0.014", "H 0.918 2.694 -1.308", "H 2.143 0.696 -1.906", "H 3.213 2.416 -0.637", "H 2.272 -0.579 2.621", "H 3.267 1.607 2.602", "H 3.884 0.010 0.914", "H 0.490 0.777 3.539", "H -3.288 -2.316 0.792", "H -2.957 -1.128 -0.366", "H -0.597 -0.671 -3.419", "H 0.479 -2.268 -2.828", "H 1.972 -1.922 -1.109", "H 0.574 -1.265 -1.002", "H -0.593 -2.806 -3.826", "H -2.160 -1.148 1.164"]}, "run_times": ["search by a learned potential (OrbMol-v2) plus a model of solvation (35 atoms): 1,014 s on 32 vCPUs (AMD EPYC).", "convergence of saddles, with the descents to their ends, by B3LYP-D4 in C-PCM water, in PySCF, 7 runs (35 atoms): 816 to 1,315 s each on 16 vCPUs (AMD EPYC, Intel Xeon).", "relaxation of the lowest candidates by B3LYP-D4 in C-PCM water, in PySCF, 5 runs (35 atoms): 608 to 960 s each on 16 vCPUs (AMD EPYC, Intel Xeon).", "vibrations by B3LYP-D4 in C-PCM water, in PySCF, 10 runs (35 atoms): 1,314 to 2,071 s each on 32 vCPUs (AMD EPYC, Intel Xeon).", "def2-TZVPD single points in PySCF, in four functionals in SMD water, and in ωB97M-V also in C-PCM and a vacuum, 12 runs (35 atoms): 909 to 1,383 s each on 8 vCPUs (AMD EPYC).", "search by a learned potential (OrbMol-v2) plus a model of solvation, 6 runs (16 to 18 atoms): 66 to 428 s each on 16 vCPUs (AMD EPYC, Intel Xeon).", "relaxation of the lowest candidates by B3LYP-D4 in C-PCM water, in PySCF, 4 runs (16 to 18 atoms): 153 to 210 s each on 8 vCPUs (AMD EPYC, Intel Xeon).", "vibrations by B3LYP-D4 in C-PCM water, in PySCF, 6 runs (16 to 18 atoms): 172 to 368 s each on 16 vCPUs (AMD EPYC).", "relaxation of the lowest candidates by B3LYP-D4 in C-PCM water, in PySCF, 4 runs (8 to 17 atoms): 53 to 276 s each on 4 vCPUs (AMD EPYC, Intel Xeon).", "def2-TZVPD single points in PySCF, in four functionals in SMD water, and in ωB97M-V also in C-PCM and a vacuum, 8 runs (8 to 18 atoms): 84 to 301 s each on 4 vCPUs (AMD EPYC, Intel Xeon).", "search by a learned potential (OrbMol-v2) plus a model of solvation, 2 runs (8 to 10 atoms): 133 to 161 s each on 4 vCPUs (AMD EPYC).", "vibrations by B3LYP-D4 in C-PCM water, in PySCF, 2 runs (8 to 10 atoms): 79 to 86 s each on 4 vCPUs (AMD EPYC)."]}